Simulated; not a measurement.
{"material": "anatase TiO₂, as a (100) film at 0% biaxial strain", "wanted": "its permittivity, soft modes and gap, as a capacitor's dielectric", "series": ["anatase TiO₂, as a (hkl) film at 0% biaxial strain: the film's plane changes", "anatase TiO₂, as a (100) film under biaxial strain: the strain changes"], "method": "Plane-wave PAW DFT in VASP 6.6.1 (a patched build, r10), at 0 K and without spin, in a neutral periodic cell, Ti₈O₁₆. It has a cutoff of 600 eV, mostly the GW potentials, a correction for Pulay stress, and 8 k-points, moved a quarter of a step off Γ. The learned potential PET-MAD searched for distortions from 33 shaken starts, and PBEsol relaxed its lowest minimum. Each functional relaxed the atoms and the lattice itself, and went on downhill wherever a vibration at Γ was unstable, alone or with a strain, whose stiffness was taken from the learned potential. So only distortions with this cell's period were tried. The film is a bulk cell with no surfaces, which can stretch and shear out of its plane. Its strain is counted from the stress-free cell's lattice in the same functional, made tetragonal at its own volume, and is positive in tension. Force constants are by central differences: along all 69 directions in PBEsol, and along the soft and polar ones (13 in r²SCAN+rVV10 and 13 in the LDA) in the others, with PBEsol's between the rest. Optical permittivities and Born charges are by perturbation theory, which VASP doesn't have for meta-GGAs. So each permittivity that is labelled r²SCAN+rVV10 has that functional's structure and forces, but PBEsol's optical part and Born charges on that structure. For fields of 1 MV/cm, the atoms are relaxed at fixed strain under the field's forces on their zero-field Born charges, with the symmetry that the field leaves. Gaps are on a finer mesh through Γ. A hybrid's is for the r²SCAN+rVV10 structure, as PBEsol's gap there plus the hybrid's change from it on a coarse mesh. The dielectric-dependent hybrid is PBE0 with its share of exact exchange set to 1 over PBEsol's mean optical permittivity there.", "definitions": "Permittivities are relative and at fixed strain, for one domain with classical ions at 0 K, and have no part from moving walls, hopping defects or carriers. a, b and c are the conventional axes of the ideal anatase structure, as this cell deforms them. Where it shears them, values along a, b and c are along the three perpendicular directions that lie nearest to them. A mean is a third of the trace. A numerical range is for every force constant being 0.1 eV/Å² stiffer or softer, and a permittivity is given as over a value where a direction that carries a dipole is too flat to resolve. The permittivity between two fields is the change in electric displacement over the change in field, each applied to the relaxed cell. An axis's soft mode is the lowest transverse vibration that gives at least a tenth of the ions' permittivity along it, or else the one that gives most. Where several give about a tenth, a slight change in the forces can change which that is. Even with no strain, a film's plane can split equal vibrations, and so their share. Vibrations within 5 per cm of each other count as one. A negative frequency is an imaginary one. A polar distortion is one that allows a polarisation which the ions on their ideal sites wouldn't, and may be only a dopant's off-centring. Shifts are from the nearest ideal sites, less the anions' mean shift. Their polarisation has no part from the electrons, and includes that of the atoms that move around a dopant or vacancy, which isn't ferroelectricity. Space groups hold within 0.012 Å, and coordinations are Hoppe's effective ones. A cell's framework is the bonds of the cations on Ti's sites, up to 1.3 times each one's mean length. The cell counts as its phase while it keeps most of the ideal framework's bonds, gains few others, and keeps roughly its shape, so it may be tilted, distorted, or rebuilt around a dopant.", "known_errors": ["Against measurements, where the first method is judged by marks that were set beforehand. In these checks alone, a cell with any polar distortion counts as having a 1/ε of 0, since none of the measured crystals is ferroelectric.", "1/ε of rutile, anatase, SnO₂ and GeO₂ at room temperature, in r²SCAN+rVV10, PBEsol and the LDA: 7 values are off by a mean 27%, 31% and 21%, or with signs −23%, −31% and −19% (mark 20%). That misses.", "1/ε of rutile, titanates and BaZrO₃ under 50 K, in r²SCAN+rVV10, PBEsol and the LDA: 6 values are off by a mean 32%, 49% and 31%, or with signs −27%, −49% and −2.7% (mark 20%). That misses.", "1/ε between undoped oxides or their axes, in r²SCAN+rVV10, PBEsol and the LDA: 20 changes are off by 23%, 24% and 26% of their mean size (mark 50%); the sign is right in 20, 20 and 20 of 20 (mark 80%). That passes. Scored again afterwards, with each polar cell's own permittivity: 20 changes are off by 24%, 26% and 26% of their mean size; the sign is right in 20, 19 and 20 of 20.", "Anatase's soft mode under strain, with no measurement on strained rutile, in r²SCAN+rVV10, PBEsol and the LDA: 3 changes are off by 113%, 121% and 62% of their mean size (mark 50%); the sign is right in 3, 3 and 3 of 3 (mark 100%). That misses.", "SrTiO₃'s permittivity between ±1 MV/cm at room temperature, from a fit that is probably extrapolated, and which of two directions in rutile a field lowers more, in r²SCAN+rVV10, PBEsol and the LDA: 1 value is off by 39%, 54% and 17%, or with signs 39%, 54% and 17% (mark 30%); the sign is right in 1, 1 and 1 of 1 (mark 100%). That misses.", "Undoped oxides' soft modes at room temperature, in r²SCAN+rVV10, PBEsol and the LDA: 11 values are off by a mean 17%, 27% and 15%, or with signs −14%, −27% and −9% (mark 15%). That misses.", "Lattice constants from rutile to RuO₂, IrO₂ and SnO₂, in r²SCAN+rVV10, PBEsol and the LDA: 6 changes are off by 10%, 17% and 16% of their mean size (mark 20%); the sign is right in 6, 6 and 6 of 6 (mark 100%). That passes.", "Undoped oxides' lattice constants at room temperature, in r²SCAN+rVV10, PBEsol and the LDA: 12 values are off by a mean 0.2%, 0.3% and 1.2%, or with signs −0.2%, −0.3% and −1.2% (mark 0.5%). That passes.", "Undoped oxides' optical permittivity, which for the first method is PBEsol's on its structure, in r²SCAN+rVV10, PBEsol and the LDA: 7 values are off by a mean 15%, 16% and 15%, or with signs 15%, 16% and 15% (mark 10%). That misses.", "Undoped oxides' gaps, mostly optical ones, in HSE06, the dielectric-dependent hybrid, r²SCAN+rVV10, PBEsol and the LDA: 18 values are off by a mean 8%, 6%, 29%, 42% and 40%, or with signs −2.6%, 3.0%, −29%, −42% and −40% (mark 10%); 11 changes are off by 38%, 20%, 38%, 48% and 43% of their mean size (mark 50%); the sign is right in 10, 11, 10, 9 and 10 of 11 (mark 80%). That passes.", "A ferroelectric cell's permittivity is that of one frozen domain. So a dopant or strain that makes it more polar can lower it here, and yet raise it at room temperature, by bringing the Curie point nearer. No such permittivity has a check against measurements.", "A finer k-mesh moved a soft mode's force constant by up to 0.1 eV/Å² in rutile, anatase and SrTiO₃, which is about 3% of a permittivity of 100, and 30% of one of 1,000. Equivalent axes can differ by as much. Four cases were repeated whole on finer meshes, which moved their gaps by under 1%.", "In the first 63 repeats in Quantum ESPRESSO, with other potentials, PBEsol's 1/ε differed by a median 3%. Soft crystals differed more: KTaO₃'s permittivity was about 330 here and 2,500 there, and BaO's 109 and 75.", "The learned potential slightly favours polar forms. Of the first 135 cells that were searched again from another seed, two ended lower, by 1 and 4 meV per formula unit. "], "static_permittivity_normal_to_the_film": {"r²SCAN+rVV10": 57.6, "PBEsol": 63.1, "LDA": 53.3}, "static_permittivity_along_a_b_c": {"r²SCAN+rVV10": [57.6, 57.8, 27.7], "PBEsol": [63.1, 63.1, 29.6], "LDA": [53.3, 53.4, 27.4]}, "mean_static_permittivity": {"r²SCAN+rVV10": 47.7, "PBEsol": 51.9, "LDA": 44.7}, "optical_permittivity_along_a_b_c": {"PBEsol on the r²SCAN+rVV10 structure": [6.88, 6.88, 6.29], "PBEsol": [6.86, 6.86, 6.28], "LDA": [6.9, 6.9, 6.28]}, "normal to the film": {"static_permittivity's_numerical_range": {"r²SCAN+rVV10": [56.9, 58.4], "PBEsol": [62.2, 64.0], "LDA": [52.6, 53.9]}, "permittivity_between_fields_of_±1_MV_per_cm": {"r²SCAN+rVV10": 57.4, "PBEsol": 62.8, "LDA": 53.0}, "polarisation_gained_in_each_field_uC_per_cm2": {"r²SCAN+rVV10": [4.99, 4.99], "PBEsol": [5.47, 5.47], "LDA": [4.61, 4.61]}, "energy_stored_in_each_field_J_per_cm3": {"r²SCAN+rVV10": [2.48, 2.48], "PBEsol": [2.75, 2.75], "LDA": [2.29, 2.29]}}, "soft_mode_along_a_b_c_per_cm": {"r²SCAN+rVV10": [240, 239, 340], "PBEsol": [226, 226, 326], "LDA": [240, 240, 347]}, "its_share_of_the_ions'_permittivity": {"r²SCAN+rVV10": [0.82, 0.82, 1.0], "PBEsol": [0.82, 0.82, 1.0], "LDA": [0.76, 0.76, 1.0]}, "the_cell's_lowest_and_highest_optical_vibration_per_cm": {"PBEsol": [69, 807]}, "gap_eV": {"r²SCAN+rVV10": 2.55, "PBEsol": 2.14, "LDA": 2.11, "HSE06": 3.69, "dielectric-dependent hybrid": 3.5}, "dielectric-dependent_hybrid's_share_of_exact_exchange": 0.15, "space_group": {"r²SCAN+rVV10": "I4_1/amd", "PBEsol": "I4_1/amd", "LDA": "I4_1/amd"}, "a_b_c_A": {"r²SCAN+rVV10": [3.775, 3.775, 9.528], "PBEsol": [3.77, 3.77, 9.553], "LDA": [3.742, 3.742, 9.461]}, "angles_deg": {"r²SCAN+rVV10": [90.0, 90.0, 90.0], "PBEsol": [90.0, 90.0, 90.0], "LDA": [90.0, 90.0, 90.0]}, "volume_per_formula_unit_A3": {"r²SCAN+rVV10": 33.94, "PBEsol": 33.94, "LDA": 33.13}, "mean_polar_shift_of_Ti_along_a_b_c_A": {"r²SCAN+rVV10": [0.0, 0.0, 0.0], "PBEsol": [0.0, 0.0, 0.0], "LDA": [0.0, 0.0, 0.0]}, "as_a_film": {"normal_along_a_b_c": [1.0, 0.0, 0.0], "mean_stress_in_the_plane_GPa": {"r²SCAN+rVV10": 0.0, "PBEsol": 0.0, "LDA": 0.0}, "energy_over_the_stress-free_cell_meV_per_formula_unit": {"r²SCAN+rVV10": 0.0, "PBEsol": 0.0, "LDA": 0.0}}, "what_explains_them_in_r²SCAN+rVV10": {"by_element": {"Ti": {"mean_bond_A": 1.945, "shortest_bond_A": 1.929, "coordination": 6.0, "largest_shift_A": 0.0, "mean_PBEsol_born_charge_along_a_b_c_e": [6.56, 6.56, 5.73]}, "O": {"largest_shift_A": 0.0, "mean_PBEsol_born_charge_along_a_b_c_e": [-3.28, -3.28, -2.87]}}, "framework's_bonds": {"ideal": 48, "lost": 0, "new": 0}, "valence_edge": {"over_the_mean_potential_at_the_oxygen_cores_eV": 122.28, "elements'_shares": {"O": 0.97}}, "conduction_edge": {"over_the_mean_potential_at_the_oxygen_cores_eV": 124.83, "elements'_shares": {"Ti": 0.98}}}, "changes": {"from": "anatase TiO₂, stress-free", "1000 over the mean static permittivity": {"r²SCAN+rVV10": 0.0, "PBEsol": 0.0, "LDA": 0.0, "methods_agree_on_the_sign": "too close to tell"}, "the gap, in eV": {"r²SCAN+rVV10": 0.0, "PBEsol": 0.0, "LDA": 0.0, "HSE06": 0.0, "dielectric-dependent hybrid": 0.0, "methods_agree_on_the_sign": "too close to tell"}}, "r²SCAN+rVV10_structure": {"cell_A": [[3.775, 3.775, 0.0], [3.775, -3.775, 0.0], [0.0, 0.0, -9.528]], "fractional_positions": {"Ti": "0.0000 0.5000 0.5000; 0.5000 0.0000 0.5000; 0.2500 0.2500 0.2500; 0.0000 0.0000 0.0000; 0.2500 0.7500 0.7500; 0.7500 0.2500 0.7500; 0.7500 0.7500 0.2500; 0.5000 0.5000 0.0000", "O": "0.0000 0.5000 0.2920; 0.0000 0.5000 0.7080; 0.0000 0.0000 0.7920; 0.5000 0.0000 0.2920; 0.2500 0.2500 0.0420; 0.2500 0.2500 0.4580; 0.5000 0.0000 0.7080; 0.0000 0.0000 0.2080; 0.2500 0.7500 0.5420; 0.2500 0.7500 0.9580; 0.5000 0.5000 0.7920; 0.7500 0.2500 0.5420; 0.7500 0.7500 0.0420; 0.7500 0.7500 0.4580; 0.7500 0.2500 0.9580; 0.5000 0.5000 0.2080"}}, "run_times": ["a search with the learned potential PET-MAD, 2 runs (24 atoms): 60 to 69 s each on 16 vCPUs (AMD EPYC).", "PBEsol relaxation in VASP, 4 runs (24 atoms): 91 to 194 s each on 16 vCPUs (AMD EPYC, Intel Xeon).", "PBEsol forces on displaced atoms in VASP, 2 runs (24 atoms): 558 to 763 s each on 16 vCPUs (AMD EPYC).", "r²SCAN+rVV10 relaxation in VASP, 2 runs (24 atoms): 640 to 829 s each on 16 vCPUs (Intel Xeon).", "PBEsol permittivity and Born charges by perturbation theory in VASP, 3 runs (24 atoms): 601 to 895 s each on 16 vCPUs (AMD EPYC, Intel Xeon).", "r²SCAN+rVV10 forces on displaced atoms in VASP, 2 runs (24 atoms): 898 to 918 s each on 16 vCPUs (AMD EPYC, Intel Xeon).", "r²SCAN+rVV10 relaxation under constant forces in VASP (24 atoms): 467 s on 16 vCPUs (AMD EPYC).", "r²SCAN+rVV10 levels on a fine mesh in VASP (24 atoms): 381 s on 16 vCPUs (Intel Xeon).", "PBEsol relaxation under constant forces in VASP (24 atoms): 175 s on 16 vCPUs (AMD EPYC).", "PBEsol levels on a fine mesh in VASP, 3 runs (24 atoms): 258 to 323 s each on 16 vCPUs (AMD EPYC).", "LDA relaxation in VASP, 2 runs (24 atoms): 190 to 216 s each on 16 vCPUs (AMD EPYC, Intel Xeon).", "LDA forces on displaced atoms in VASP, 2 runs (24 atoms): 216 to 302 s each on 16 vCPUs (AMD EPYC, Intel Xeon).", "LDA permittivity and Born charges by perturbation theory in VASP (24 atoms): 481 s on 16 vCPUs (AMD EPYC).", "LDA relaxation under constant forces in VASP (24 atoms): 135 s on 16 vCPUs (AMD EPYC).", "LDA levels on a fine mesh in VASP (24 atoms): 178 s on 16 vCPUs (AMD EPYC).", "HSE06 single point in VASP, 2 runs (24 atoms): 485 to 766 s each on 32 vCPUs (AMD EPYC).", "dielectric-dependent hybrid single point in VASP (24 atoms): 671 s on 32 vCPUs (AMD EPYC)."]}